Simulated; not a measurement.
{"material": "amorphous SiO₂/largely crystalline HfO₂ with an oxide layer of 75% La and 25% B", "family": "dipole layers between amorphous silica and largely crystalline hafnia", "design": {"dopant": "B", "codopant": "La", "share": 75}, "added_cations_1e14_per_cm2": {"B": 1.81, "La": 5.44}, "method": "Learned potentials made this structure. NEP89 quenched the two films, and PET-MAD relaxed them, and then, with every mass set to 25 u, melted the middle of the stack at 5000 K, held it at 3200 K for 4.5 ps, cooled it to 1400 K in 9 ps and then to 100 K, and relaxed it. r²SCAN at 500 eV (PAW, Γ point, dipole correction) then relaxed it for up to 12 steps, towards 0.12 eV/Å. Atoms tagged 0 stayed where the potentials put them, and those tagged 2 moved as one body. The undoped stacks' and crystalline oxides' values were calculated beforehand in the DFT code, with the same PAW files. A threshold shift is the vacuum step of a blank, which is the same stack with a layer of HfO₂, less this stack's.", "check_against_measurements": "This method missed its check: for six elements, differences between mean shifts were 0.32 V off, where 0.25 was allowed and predicting no change gives 0.44. That supports a large change's direction, and not its size. The other quantities are unchecked.", "limits": "There is no silicon channel, gate metal or fixed charge, and the layer was put at the interface by hand. The potentials have no explicit long-range electrostatics. PET-MAD's energies favour large dipoles more than r²SCAN's do, so it probably exaggerates differences between layers. The slab's free faces can set its gap. The melt's height is fixed by an assumed volume for each oxide, which the added thickness mostly repeats.", "note": "This is one small glass. Its step scatters from glass to glass by 0.6 to 1.2 V, depending on the layer, so only the mean of many is a prediction. A state's shares are as the DFT code divides it among the atoms, and another division would give other shares.", "zero_of_the_shifts": "The blank only adds HfO₂ to HfO₂, which should shift nothing, yet its vacuum step lies 0.26 ± 0.05 V from that of the stack with no layer, for an unknown cause. So the zero of these shifts is unsure by about that much, and those from the blank were mostly more negative than the measured ones.", "threshold_shift_of_all_cells_V": {"mean": -0.609, "standard_error": 0.068, "cells": 127, "mean_from_the_stack_with_no_layer": -0.345}, "r2SCAN": {"vacuum_step_hafnia_less_silica_eV": -0.743, "slab_gap_eV": 4.301, "highest_filled_state_shares": {"Si": 0.0, "O": 0.95, "Hf": 0.04, "La": 0.0, "B": 0.0}, "lowest_empty_state_shares": {"Si": 0.02, "O": 0.3, "Hf": 0.15, "La": 0.51, "B": 0.02}, "threshold_shift_V": -0.662, "largest_force_left_eV_per_angstrom": 0.255, "dopants": {"B": {"effective_coordination_number": 3.44, "oxygen_bond_angstrom": 1.427, "share_of_its_oxygens_on_Si": 0.0, "share_of_its_oxygens_on_Hf": 0.71}, "La": {"effective_coordination_number": 5.73, "oxygen_bond_angstrom": 2.455, "share_of_its_oxygens_on_Si": 0.38, "share_of_its_oxygens_on_Hf": 0.71}}, "Si_O_Si_bridges": 41, "oxygens_on_one_Si": 14, "O_O_bonds": 0}, "structure_from_the_learned_potentials": {"cell_angstrom": [10.5, 10.5, 29.0], "elements": "Si O Si O O Si Si O Si O O O O Si O Si O O O O Si O Si O O Si Si Si O O O O Si O O Si O O O Si O O O Si O Si O O O O O O O Si Si O O O O O O O Si Si Si O Si O O Si O O O Hf O O O Hf Hf O Hf O O O O O O O O O O Hf O O O Hf O O O Hf O O O O O Hf O O O Hf O Hf O Hf Hf O Hf O O O O O Hf Hf O Hf Hf O O O Hf O Hf Hf O O Hf O O O Hf O Hf Hf O O O O O La O B La La B O La O O O O La O La", "tags": "00001100011011111111101000011110101011010100110101001100111000000000110012211121221212212221111111212211222122122122121112221111221221122122211111111111111111111111", "positions_angstrom": [[4.75, 7.036, 8.615], [2.42, 5.132, 5.869], [0.911, 1.338, 6.134], [9.968, 1.146, 5.365], [8.05, 2.701, 13.829], [7.433, 5.755, 9.29], [4.015, 5.354, 6.247], [6.361, 6.863, 8.825], [9.177, 10.267, 5.798], [10.452, 8.25, 9.99], [3.782, 9.6, 11.177], [8.077, 5.046, 7.968], [9.766, 4.777, 12.501], [3.128, 10.299, 9.848], [6.893, 4.862, 10.508], [7.934, 7.756, 18.998], [2.575, 3.889, 10.431], [7.696, 0.139, 14.824], [4.376, 0.586, 9.085], [1.549, 6.292, 9.153], [1.58, 4.648, 9.37], [4.184, 5.686, 7.856], [4.152, 8.062, 11.561], [8.884, 2.545, 8.08], [4.571, 6.675, 5.459], [6.017, 2.934, 6.222], [1.333, 4.062, 6.463], [7.396, 1.197, 13.633], [2.989, 7.324, 12.44], [5.49, 3.878, 12.855], [2.169, 9.11, 9.157], [9.097, 10.41, 7.438], [10.067, 3.66, 11.314], [2.568, 8.235, 5.478], [2.24, 1.104, 10.386], [8.727, 3.839, 7.107], [7.952, 9.309, 10.241], [6.878, 1.171, 9.845], [7.56, 3.459, 6.017], [8.923, 8.068, 10.575], [10.188, 4.301, 6.469], [5.769, 1.358, 13.417], [1.618, 2.688, 5.628], [0.97, 7.788, 8.831], [0.094, 4.34, 9.947], [8.089, 0.404, 10.607], [4.386, 8.223, 7.555], [7.976, 0.492, 12.229], [6.209, 0.022, 7.474], [9.527, 0.79, 9.89], [0.701, 8.116, 7.296], [10.209, 9.089, 5.278], [0.821, 2.735, 11.943], [2.329, 2.466, 11.257], [6.171, 10.5, 5.844], [0.667, 1.459, 7.734], [8.623, 6.658, 9.895], [3.411, 2.313, 12.437], [4.204, 7.262, 10.112], [5.818, 1.536, 5.382], [7.659, 10.104, 5.268], [1.819, 3.884, 7.984], [4.148, 8.184, 5.932], [5.887, 1.155, 8.584], [1.2, 8.951, 5.992], [4.926, 4.071, 5.829], [9.696, 1.158, 8.324], [5.078, 9.391, 5.342], [9.054, 7.941, 12.17], [4.684, 2.574, 13.447], [1.77, 10.483, 6.004], [5.759, 2.565, 7.793], [9.506, 0.865, 19.326], [4.231, 2.448, 23.308], [0.231, 9.452, 21.72], [6.813, 2.541, 17.921], [1.268, 6.161, 18.129], [5.431, 9.405, 19.606], [6.897, 7.698, 22.205], [5.692, 7.221, 15.653], [4.234, 5.947, 23.307], [3.088, 0.699, 23.73], [2.071, 4.107, 16.402], [5.53, 7.696, 23.677], [4.074, 9.438, 18.071], [0.233, 5.95, 21.719], [5.482, 9.45, 21.721], [1.924, 7.764, 16.211], [0.278, 4.198, 23.674], [8.007, 2.448, 21.916], [8.01, 5.948, 21.914], [2.921, 0.593, 18.51], [4.224, 0.695, 19.962], [1.354, 7.758, 20.022], [9.66, 9.358, 17.466], [5.241, 5.801, 19.542], [4.171, 7.564, 19.777], [1.495, 0.718, 20.093], [8.338, 4.198, 23.727], [0.037, 5.84, 19.623], [5.479, 2.449, 21.721], [3.09, 7.699, 23.729], [10.175, 8.168, 14.667], [1.578, 9.516, 18.075], [0.228, 2.447, 21.717], [9.483, 2.447, 23.304], [3.087, 4.199, 23.732], [4.319, 4.105, 18.896], [5.529, 4.197, 23.677], [9.486, 9.447, 23.308], [1.305, 4.22, 20.128], [9.482, 5.947, 23.304], [0.281, 0.699, 23.676], [3.943, 3.708, 16.807], [1.646, 4.198, 22.203], [2.76, 9.449, 21.917], [0.538, 9.227, 16.109], [5.482, 5.948, 21.72], [6.318, 6.238, 17.873], [5.436, 4.902, 16.102], [6.561, 4.224, 20.09], [8.34, 0.7, 23.732], [4.233, 9.448, 23.306], [6.896, 0.698, 22.206], [0.94, 0.715, 15.795], [2.738, 7.726, 18.322], [7.442, 4.282, 12.349], [1.248, 1.889, 17.868], [2.757, 2.449, 21.919], [2.76, 5.947, 21.917], [5.535, 2.416, 19.483], [5.53, 0.7, 23.679], [1.646, 0.698, 22.202], [1.15, 5.821, 16.11], [6.716, 7.511, 20.113], [8.008, 9.449, 21.923], [1.648, 7.698, 22.203], [6.673, 0.612, 19.922], [8.339, 7.695, 23.731], [0.28, 7.7, 23.675], [6.896, 4.198, 22.203], [8.779, 6.453, 18.456], [0.071, 9.616, 19.534], [0.19, 2.519, 19.609], [9.165, 8.279, 19.923], [7.207, 5.902, 13.469], [9.764, 2.209, 16.569], [9.532, 4.058, 19.073], [4.006, 6.341, 17.378], [7.931, 0.555, 17.474], [5.48, 7.916, 12.505], [5.379, 6.297, 16.721], [7.949, 4.506, 17.338], [7.55, 8.18, 13.986], [0.47, 1.602, 16.757], [4.181, 1.901, 17.667], [0.682, 7.006, 12.802], [4.107, 2.911, 14.901], [1.499, 5.434, 14.162], [7.07, 8.944, 18.228], [9.839, 5.041, 15.865], [4.762, 6.01, 13.908], [8.658, 2.961, 11.213], [10.487, 3.345, 14.449]]}, "structure_after_r2SCAN": {"cell_angstrom": [10.5, 10.5, 29.0], "elements": "Si O Si O O Si Si O Si O O O O Si O Si O O O O Si O Si O O Si Si Si O O O O Si O O Si O O O Si O O O Si O Si O O O O O O O Si Si O O O O O O O Si Si Si O Si O O Si O O O Hf O O O Hf Hf O Hf O O O O O O O O O O Hf O O O Hf O O O Hf O O O O O Hf O O O Hf O Hf O Hf Hf O Hf O O O O O Hf Hf O Hf Hf O O O Hf O Hf Hf O O Hf O O O Hf O Hf Hf O O O O O La O B La La B O La O O O O La O La", "tags": "00001100011011111111101000011110101011010100110101001100111000000000110012211121221212212221111111212211222122122122121112221111221221122122211111111111111111111111", "positions_angstrom": [[4.75, 7.036, 8.615], [2.42, 5.132, 5.869], [0.911, 1.338, 6.134], [9.968, 1.146, 5.365], [7.898, 2.609, 13.795], [7.437, 5.75, 9.296], [4.015, 5.354, 6.247], [6.361, 6.863, 8.825], [9.177, 10.267, 5.798], [10.456, 8.251, 10.0], [3.768, 9.624, 11.105], [8.077, 5.046, 7.968], [9.776, 4.596, 12.421], [3.12, 10.283, 9.756], [6.914, 4.832, 10.49], [8.172, 7.547, 18.549], [2.53, 3.878, 10.416], [7.569, -0.0, 14.723], [4.371, 0.584, 9.038], [1.495, 6.274, 9.184], [1.526, 4.63, 9.359], [4.184, 5.686, 7.856], [4.022, 8.068, 11.481], [8.884, 2.545, 8.08], [4.571, 6.675, 5.459], [6.017, 2.934, 6.222], [1.333, 4.062, 6.463], [7.287, 1.107, 13.578], [2.788, 7.372, 12.262], [5.381, 3.768, 12.704], [2.174, 9.064, 9.11], [9.097, 10.41, 7.438], [9.992, 3.507, 11.22], [2.568, 8.235, 5.478], [2.168, 1.064, 10.179], [8.727, 3.839, 7.107], [7.943, 9.343, 10.15], [6.862, 1.186, 9.837], [7.56, 3.459, 6.017], [8.894, 8.114, 10.549], [10.188, 4.301, 6.469], [5.649, 1.247, 13.352], [1.618, 2.688, 5.628], [0.97, 7.788, 8.831], [0.036, 4.271, 9.891], [8.085, 0.434, 10.587], [4.386, 8.223, 7.555], [7.905, 0.43, 12.192], [6.209, 0.022, 7.474], [9.545, 0.774, 9.882], [0.701, 8.116, 7.296], [10.209, 9.089, 5.278], [0.769, 2.568, 11.772], [2.282, 2.38, 11.097], [6.171, 10.5, 5.844], [0.667, 1.459, 7.734], [8.617, 6.684, 9.89], [3.367, 2.131, 12.236], [4.139, 7.239, 10.07], [5.818, 1.536, 5.382], [7.659, 10.104, 5.268], [1.819, 3.884, 7.984], [4.148, 8.184, 5.932], [5.887, 1.155, 8.584], [1.2, 8.951, 5.992], [4.926, 4.071, 5.829], [9.696, 1.158, 8.324], [5.078, 9.391, 5.342], [8.983, 7.998, 12.15], [4.574, 2.464, 13.295], [1.77, 10.483, 6.004], [5.759, 2.565, 7.793], [9.758, 0.66, 18.97], [4.471, 2.275, 22.856], [0.47, 9.278, 21.268], [6.967, 2.353, 17.486], [1.257, 6.192, 17.691], [5.664, 9.217, 19.165], [7.137, 7.525, 21.753], [5.503, 7.024, 15.344], [4.473, 5.773, 22.855], [3.328, 0.525, 23.278], [1.961, 4.111, 16.106], [5.77, 7.523, 23.226], [4.294, 9.274, 17.652], [0.473, 5.777, 21.268], [5.721, 9.277, 21.27], [2.305, 7.672, 15.857], [0.518, 4.024, 23.223], [8.247, 2.275, 21.464], [8.249, 5.775, 21.463], [3.162, 0.431, 18.115], [4.475, 0.512, 19.548], [1.664, 7.667, 19.618], [9.918, 9.17, 17.084], [5.427, 5.597, 19.148], [4.439, 7.41, 19.346], [1.738, 0.534, 19.661], [8.577, 4.025, 23.276], [0.109, 5.667, 19.186], [5.718, 2.276, 21.269], [3.329, 7.526, 23.277], [10.551, 7.639, 14.613], [1.8, 9.38, 17.647], [0.468, 2.274, 21.265], [9.722, 2.274, 22.852], [3.326, 4.026, 23.28], [4.425, 3.907, 18.664], [5.768, 4.024, 23.225], [9.725, 9.274, 22.856], [1.482, 4.072, 19.652], [9.722, 5.774, 22.853], [0.521, 0.526, 23.225], [3.833, 3.679, 16.586], [1.886, 4.025, 21.752], [2.999, 9.276, 21.466], [0.844, 9.089, 15.777], [5.721, 5.774, 21.268], [6.398, 5.99, 17.409], [5.385, 4.666, 15.706], [6.776, 4.05, 19.635], [8.579, 0.527, 23.28], [4.473, 9.275, 22.854], [7.136, 0.525, 21.754], [1.09, 0.582, 15.379], [2.948, 7.569, 17.947], [7.383, 4.156, 12.348], [1.484, 1.72, 17.458], [2.996, 2.276, 21.467], [3.0, 5.774, 21.466], [5.72, 2.257, 19.053], [5.769, 0.527, 23.227], [1.885, 0.524, 21.751], [1.094, 5.922, 15.69], [6.97, 7.315, 19.667], [8.248, 9.275, 21.472], [1.888, 7.525, 21.752], [6.916, 0.426, 19.465], [8.579, 7.522, 23.279], [0.52, 7.526, 23.224], [7.135, 4.025, 21.752], [8.887, 6.232, 17.923], [0.317, 9.418, 19.128], [0.378, 2.379, 19.165], [9.477, 7.918, 19.472], [7.228, 5.783, 13.387], [9.942, 2.029, 16.282], [9.673, 3.886, 18.657], [4.036, 5.971, 17.116], [8.149, 0.403, 17.164], [5.302, 7.818, 12.449], [5.385, 6.011, 16.359], [8.053, 4.286, 16.806], [7.213, 8.015, 13.872], [0.65, 1.415, 16.407], [4.302, 1.832, 17.298], [0.535, 6.784, 12.468], [3.824, 2.847, 14.647], [1.761, 5.344, 13.84], [7.319, 8.736, 17.788], [9.906, 4.874, 15.386], [4.367, 5.832, 13.679], [8.584, 2.816, 11.141], [10.946, 3.2, 14.276]]}, "run_times": ["melt and quench of 2 cells with the learned potential PET-MAD, 64 runs (164 atoms): 2,073 to 5,187 s each on 4 vCPUs (AMD EPYC, Intel Xeon).", "r²SCAN relaxation, 127 runs (164 atoms): 141 to 1,256 s each on 16 vCPUs (AMD EPYC, Intel Xeon).", "HSE06 single point, 4 runs (164 atoms): 614 to 1,033 s each on 16 vCPUs (Intel Xeon)."]}